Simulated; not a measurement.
{"formula": "Sc2PTe", "space_group": "P6_3/mmc", "property": "relaxed structure and formation energy", "method": {"name": "r²SCAN", "program": "dft", "known_error": "On compounds other than oxides and halides in our tests, it missed measured formation enthalpies by 0.06 eV per atom and volumes by 1.6% on average. Its competing phases and elements may have used any of our builds. Put on one zero, their energies agreed within 0.13 meV per atom in nine of ten, but about one magnetic run in fifty ended in another state."}, "notes": ["A learned potential took the relaxation's first steps, and DFT finished it. No distortion of lower symmetry was looked for, except any that an order of spins or orbitals brings, so the crystal may be unstable against one.", "The values with spin–orbit coupling rest on a further run, with no atom moved. All the others leave it out.", "The hull is built from a list of measured and predicted phases of these elements, in the same method. Most of those were relaxed by a learned potential and then loosely by DFT, which in a few left the potential's cell as it was.", "In our tests the cohesive energies of 22 transition metals missed by 0.4 eV per atom on average, and a compound carries its elements' errors in proportion.", "The states at the Fermi level are averaged over about 0.1 eV.", "The formation energy is relative to hcp Sc (ferromagnetic in r²SCAN, unlike the real metal; the moments lower that metal by about 40 meV per Sc atom), black P (measured enthalpies usually start from red P or else from white P, which lies higher) and trigonal Te."], "caution": "Some of these results are doubtful; see the notes after them.", "structure": {"cell": {"a": 3.899, "c": 13.25}, "sites": [["Sc", "4f", "1/3", "2/3", 0.6039], ["P", "2a", 0, 0, 0], ["Te", "2c", "1/3", "2/3", 0.25]], "relaxed_in": "r²SCAN", "before_relaxation": {"source": "a guess, made by putting other elements into another crystal's structure, and relaxing or resizing it with learned potentials", "space_group": "P6_3/mmc", "cell": {"a": 3.905, "c": 13.266}, "sites": [["Sc", "4f", "1/3", "2/3", 0.6025], ["P", "2a", 0, 0, 0], ["Te", "2c", "1/3", "2/3", 0.25]]}}, "values": {"formation_energy_eV_per_atom": -1.615, "energy_above_hull_meV_per_atom": 0, "cohesive_energy_eV_per_atom": 5.04, "band_gap_eV": 0.0, "states_at_fermi_level_per_eV_per_atom": 0.5, "unenhanced_sommerfeld_coefficient_mJ_per_K2_per_mol_of_atoms": 1.18, "density_g_per_cm3": 4.73, "volume_Å3_per_atom": 21.8, "magnetic_order": "none", "formation_energy_with_spin_orbit_eV_per_atom": -1.611, "band_gap_with_spin_orbit_eV": 0.0, "states_at_fermi_level_with_spin_orbit_per_eV_per_atom": 0.5, "dimensions_of_bonding": 3, "is_polar": false, "nearest_neighbours_Å": {"Sc–P": 2.64, "Sc–Te": 2.97}, "neighbours": {"Sc": "3 P at 2.64 Å, 3 Te at 2.97 Å and 3 Sc at 3.56 Å [ScP₃Te₃ octahedron, angles 82 to 95°]", "P": "6 Sc at 2.64 Å", "Te": "6 Sc at 2.97 Å"}, "lowest_mixture_of_other_formulas": [{"formula": "Sc3P2Te", "space_group": "P6_3/mmc", "share_of_atoms": 0.667, "formation_energy_eV_per_atom": -1.657, "structure_is_from": "Alexandria"}, {"formula": "Sc6PTe5", "space_group": "C2/m", "share_of_atoms": 0.333, "formation_energy_eV_per_atom": -1.42, "structure_is_by_analogy": true}], "energy_above_that_mixture_meV_per_atom": -37}, "notes_on_the_results": {"notes": ["Through its 3 P and 3 Te, Sc shares a face with 1 Sc, edges with 9 Sc, and corners with 9 Sc (Sc–P/Te–Sc 135 to 180°).", "Learned potentials relaxed some other structures of this formula and put them higher, and DFT didn't calculate them, so one may still be lower. The nearest is in space group R-3m, and is estimated to lie about 40 meV per atom higher.", "The relaxed crystal is itself among the listed phases, one built by analogy with a form of Sc₂CTe.", "No lower state came from starting with parallel spins. The first, coarse run had moments, which died in the relaxation."]}, "run_times": {"relaxation_and_ground_state": ["The learned potential PET-MAD, first guess at the structure, which DFT may not use (8 atoms): 7 s on 4 vCPUs (AMD EPYC).", "r²SCAN single point, 5 runs (8 atoms): from 6 s (243 k-points, light settings) to 15 s (72 k-points, spin-polarised) on 4 vCPUs (AMD EPYC), summing to 54 s.", "r²SCAN relaxation, 2 runs (8 atoms, 300 k-points, spin-polarised, 5 steps): 11 s each on 16 vCPUs (AMD EPYC).", "r²SCAN single point with band energies (8 atoms, 300 k-points, bands at 123 k-points): 13 s on 4 vCPUs (AMD EPYC).", "r²SCAN single point with density of states (8 atoms, 192 k-points, 1,536-point k-mesh for the density of states): 9 s on 4 vCPUs (AMD EPYC).", "r²SCAN+SOC single point with density of states (8 atoms, 192 k-points, 1,536-point k-mesh for the density of states): 13 s on 16 vCPUs (AMD EPYC).", "Together these used 15 vCPU-minutes."]}}